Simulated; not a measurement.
{"formula": "V6Cr5Ni", "space_group": "Immm", "property": "relaxed structure and formation energy", "method": {"name": "r²SCAN", "program": "dft", "known_error": "On magnetic metals in our tests, it missed measured formation enthalpies by 0.08 eV per atom and volumes by 2% on average. Its competing phases and elements may have used any of our builds. Put on one zero, their energies agreed within 0.13 meV per atom in nine of ten, but about one magnetic run in fifty ended in another state."}, "notes": ["A learned potential took the relaxation's first steps, and DFT finished it. No distortion of lower symmetry was looked for, except any that an order of spins or orbitals brings, so the crystal may be unstable against one.", "The hull is built from a list of measured and predicted phases of these elements, in the same method. Most of those were relaxed by a learned potential and then loosely by DFT, which in a few left the potential's cell as it was.", "In our tests the cohesive energies of 22 transition metals missed by 0.4 eV per atom on average, and a compound carries its elements' errors in proportion.", "The states at the Fermi level are averaged over about 0.1 eV.", "A label such as V1 counts that element's sites, in the structure's order.", "The formation energy is relative to bcc V, antiferromagnetic bcc Cr and ferromagnetic fcc Ni.", "Our list of phases has no other structure of this formula, so none was compared.", "r²SCAN puts the magnetic metals Cr, Fe and Co too low in energy beside many of their compounds, so one that has been made can seem unstable, most of all where that element is among its competing phases. In our tests, the formation energies of CoSb, Co₂P, Zr₂Co, HfCo₂, FeGe, FeSi and Cr₃Si lay about 0.1 to 0.2 eV per atom above measured ones, but those of Pt's alloys with Cr or Fe (CrPt₃, FePt, FePt₃ and Fe₃Pt) lay about as far below.", "r²SCAN can give a metal moments that are too large, or that the real one lacks, and can choose the wrong order."], "values": {"formation_energy_eV_per_atom": -0.019, "energy_above_hull_meV_per_atom": 37, "cohesive_energy_eV_per_atom": 4.2, "band_gap_eV": 0.0, "states_at_fermi_level_per_eV_per_atom": 0.77, "unenhanced_sommerfeld_coefficient_mJ_per_K2_per_mol_of_atoms": 1.82, "density_g_per_cm3": 6.87, "volume_Å3_per_atom": 12.58, "magnetic_order": "ferrimagnetic", "kind_of_order_is_decided_in_this_method": true, "net_moment_μB_per_formula_unit": 0.9, "dimensions_of_bonding": 3, "is_polar": false, "nearest_neighbours_Å": {"V–Cr": 2.52, "V–Ni": 2.54}, "neighbours": {"V1": "6 Cr (4 at 2.52 and 2 at 2.53 Å), 2 Ni at 2.55 Å and 6 V (1 at 2.89, 4 at 2.93 and 1 at 2.98 Å)", "V2": "7 Cr (2 at 2.53, 2 at 2.54 and 3 at 2.55 Å), 1 Ni at 2.54 Å and 6 V (3 at 2.92, 2 at 2.93 and 1 at 2.95 Å)", "Cr1": "8 V at 2.53 Å, 4 Cr at 2.93 Å and 2 Ni at 2.93 Å", "Cr2": "8 V (2 at 2.52, 2 at 2.53 and 4 at 2.54 Å) and 6 Cr (2 at 2.93, 2 at 2.94 and 2 at 2.95 Å)", "Cr3": "8 V (2 at 2.52 and 6 at 2.55 Å), 2 Ni at 2.91 Å and 4 Cr (2 at 2.94 and 2 at 2.95 Å)", "Ni": "8 V (4 at 2.54 and 4 at 2.55 Å) and 6 Cr (4 at 2.91 and 2 at 2.93 Å)"}, "lowest_mixture_of_other_formulas": [{"formula": "Cr", "share_of_atoms": 0.417}, {"formula": "V3Ni", "space_group": "Pm-3n", "share_of_atoms": 0.333, "formation_energy_eV_per_atom": -0.17, "structure_is_from": "the Materials Project"}, {"formula": "V", "share_of_atoms": 0.25}], "energy_above_that_mixture_meV_per_atom": 37}, "structure": {"cell": {"a": 4.149, "b": 5.87, "c": 12.398}, "sites": [["V", "4g", 0, 0.2462, 0], ["V", "8l", 0, 0.2514, 0.3328], ["Cr", "2b", 0, 0.5, 0.5], ["Cr", "4i", 0, 0, 0.1669], ["Cr", "4j", 0.5, 0, 0.3359], ["Ni", "2c", 0.5, 0.5, 0]], "relaxed_in": "r²SCAN", "before_relaxation": {"source": "a calculated one from the Alexandria database", "space_group": "Immm", "cell": {"a": 4.123, "b": 5.815, "c": 12.337}, "sites": [["V", "4g", 0, 0.2419, 0], ["V", "8l", 0, 0.2539, 0.3308], ["Cr", "2b", 0, 0.5, 0.5], ["Cr", "4i", 0, 0, 0.1673], ["Cr", "4j", 0.5, 0, 0.3366], ["Ni", "2c", 0.5, 0.5, 0]]}}, "run_times": {"relaxation_and_ground_state": ["The learned potential PET-OMat, first guess at the structure, which DFT may not use (12 atoms): 9 s on 4 vCPUs (AMD EPYC).", "r²SCAN single point, 2 runs (12 atoms, spin-polarised): 59 s (64 k-points) and 2.5 min (243 k-points, light settings) on 4 vCPUs (AMD EPYC).", "r²SCAN single point, 3 runs (12 atoms, 320 k-points, spin-polarised, light settings): 79 s to 1.8 min each on 16 vCPUs (AMD EPYC), summing to 4.5 min.", "r²SCAN relaxation, 4 runs: from 12 s (12 atoms, 243 k-points, 6 steps) to 46 s (24 atoms, 140 k-points, spin-polarised, 8 steps) on 16 vCPUs (AMD EPYC), summing to 1.8 min.", "r²SCAN single point, 6 runs (12 atoms, light settings): from 18 s (320 k-points) to 48 s (243 k-points, spin-polarised) on 4 vCPUs (AMD EPYC), summing to 3.3 min.", "r²SCAN single point, 84 runs (spin-polarised): from 7 s to 34 s (both of those: 12 atoms, 320 k-points, light settings) on 16 vCPUs (AMD EPYC), summing to 28 min.", "r²SCAN single point with band energies (12 atoms, 576 k-points, bands at 249 k-points, spin-polarised): 35 s on 16 vCPUs (AMD EPYC).", "Together these used 9.8 vCPU-hours."]}}